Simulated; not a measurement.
{"formula": "Ca3ZrZn4", "space_group": "P4/mmm", "property": "plasma frequency and Fermi velocity", "method": {"name": "r²SCAN", "program": "The DFT code and BoltzTraP2 26.3.1", "known_error": "In our tests on 28 metals, its plasma frequencies missed the measured ones by 13% in the median and were mostly too high, most of all in the magnets Fe and FeSn, at 1.7 and 2.6 times the measured."}, "notes": ["BoltzTraP2 interpolated the bands from 304 irreducible k-points. The sums over the Fermi surface are at 300 K, without spin–orbit coupling. The plasma frequency is Drude's, unscreened. All electrons are taken to have one mean free path λ, which isn't calculated. Correlations that make electrons heavier are left out."], "structure": {"cell": {"a": 3.531, "c": 14.403}, "sites": [["Ca", "1a", 0, 0, 0], ["Ca", "2g", 0, 0, 0.2601], ["Zr", "1b", 0, 0, 0.5], ["Zn", "2h", 0.5, 0.5, 0.1272], ["Zn", "2h", 0.5, 0.5, 0.3995]], "relaxed_in": "r²SCAN", "starting_structure": "a calculated one from the Alexandria database"}, "values": {"plasma_frequency_eV": 4.06, "rms_fermi_velocity_1e5_m_per_s": 5.1, "resistivity_times_mean_free_path_1e-16_ohm_m2": 16.5, "lowest_plasma_frequency_eV": 2.32, "highest_plasma_frequency_eV": 4.69, "resistivity_times_mean_free_path_along_best_axis_1e-16_ohm_m2": 13.0, "resistivity_times_mean_free_path_along_worst_axis_1e-16_ohm_m2": 35.0}, "ground_state": {"method": "r²SCAN", "program": "dft", "energy_above_hull_meV_per_atom": 46, "magnetic_order": "none"}, "notes_on_the_results": {"notes": ["The plasma frequency is 4.69 eV in the ab plane and 2.32 along c, with a root mean square of 4.06. On their own k-mesh, these sums have 0.54 states per eV and atom at the Fermi level.", "The resistivity times λ is 13.0 × 10⁻¹⁶ Ω m² in the ab plane and 35.0 along c, with a harmonic mean of 16.5."]}, "run_times": {"this_property": ["r²SCAN single point with band energies, 2 runs (8 atoms, 256 k-points): 17 s (bands at 56 k-points) and 17 s (bands at 128 k-points) on 4 vCPUs (AMD EPYC).", "r²SCAN single point with band energies, 3 runs (8 atoms, 256 k-points): from 9 s (bands at 304 k-points) to 12 s (bands at 320 k-points) on 16 vCPUs (AMD EPYC), summing to 32 s.", "BoltzTraP2, band interpolation and Boltzmann transport, 3 runs (8 atoms, 7 bands): from 4 s (56 irreducible k-points) to 5 s (304 irreducible k-points) on 4 vCPUs (AMD EPYC), summing to 13 s.", "Together these used 12 vCPU-minutes."]}}